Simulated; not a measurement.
{"subject": "A step of wet etching: the Ge–Ge bond of GeH(GeH₃)(OH)–GeH₃, attacked in water by OH⁻, with 3 further water molecules", "context": "The cluster is a free molecule that stands for one site of germanium, with no lattice to hold it. The etchant is met in TMAH, KOH and ammonia baths. Clusters and etchants are crossed systematically, so this needn't be a workable etch, and one step's rate isn't a film's etch rate.", "cluster_smiles": "[OH][GeH:1]([GeH3])[GeH3:2]", "etchant_smiles": "[OH-:3]", "numbered_atoms": "1 is the centre, 2 leaves it, and 3 or an atom like it attacks. Protons on N, O, S and halogens are free to move, so the names are of the starting forms.", "total_charge": -1, "method": {"search": "A learned potential (OrbMol-v2), with a correction for the solvent that we fitted to DFT, searched at random for the complexes, intermediates and saddles, with protons passing directly or by way of the other molecules. It kept only paths on which the named etchant breaks the named bond, though a water may bind the centre too, and which leave the cluster's other bonds whole. So an attack by another of the molecules, on another bond or on a capping group may be faster. Most of that search ran on a quicker network that we taught to copy the potential, which then refined the lowest. All structures are closed shells, so no path by way of radicals, or of the solid's own electrons and holes, was searched.", "structures_and_vibrations": "B3LYP-D4 in PySCF, in a C-PCM continuum of water with SMD's radii (but at least 2 Å for metals), then converged the lowest candidates, followed each saddle downhill to both its ends by relaxations in short steps, and gave the vibrations, by differences of its forces. Its basis is def2-SVP on H to F, and def2-TZVP on heavier atoms without the main groups' f functions, with diffuse functions on N, chalcogens and halogens. Every structure, vibration and energy here is from DFT or beyond. ", "energies": "Final energies are single points by PySCF, in the def2-TZVPD basis with density fitting, in SMD's continuum of water at 25 °C, with SMD18's radii for Br and I and at least 2 Å for each metal. Elements past Kr have def2's scalar-relativistic core potentials, and there is no other relativity, no spin–orbit coupling and no counterpoise correction. The second continuum is C-PCM, with 1.2 times the van der Waals radii (1.32 Å for H, and at least 2.4 Å for metals) and no surface tensions. The values in a vacuum are on the same structures. There most ions with two or more negative charges don't bind their last electrons, which only the basis holds in. CCSD(T) is a composite estimate of its basis limit in a vacuum, with ωB97M-V's solvation energy added: Hartree–Fock in quadruple zeta, MP2's correlation extrapolated from triple and quadruple zeta (both by PySCF), and Psi4's DLPNO-CCSD(T) less its local MP2 in triple zeta, with its normal cut-offs, but for a tight one on pairs and looser ones on triples. The bases are jun-cc-pV(n+d)Z for H, B to F and Al to Cl, cc-pwCVnZ for the d block, and aug-cc-pwCVnZ less its highest diffuse shell for the heavier p block, with core potentials from Cu on. The d block's outer cores and the heavier p block's d shells are correlated, and other cores are frozen. On 14 small reactions of ours, the local approximation was 0.014 eV (0.6% of their mean size) from canonical CCSD(T) on average, and at most 0.04 eV (3%), and bound every complex a little too weakly.", "charges_and_bond_orders": "Charges, Wiberg's bond orders (both in intrinsic atomic orbitals) and frontier levels are ωB97M-V's in SMD. Atoms are numbered by their lines in that point's own structure, and angles are in degrees.", "free_energies": "A free energy adds to each method's energy the zero-point and thermal terms of a rigid rotor and harmonic oscillator, with Grimme's free-rotor entropy for soft modes, at 1 mol/L. Each state is the lowest arrangement that was found for it, with no symmetry number or entropy of conformers, so values are for one bond. Changes of conformer and of hydrogen bonds, the moves of protons away from an intermediate's centre or within the reactants' and products' complexes, and a metal's uptake of water are all taken to be fast.", "barriers_and_rates": "The barrier is the largest rise in free energy along the path, from the separate reactants, their complex, or any intermediate that is reached before that rise's top. B3LYP-D4, with estimated thermal terms, judges which minima off the path are so reached. But where such a minimum seemed deep enough to raise the barrier, and its way in lay within about 30 kJ/mol of that top, ωB97M-V at 25 °C settles it for all methods. Every method's barrier is along the path that is lowest by ωB97M-V, which needn't be its own lowest. Rates are Eyring's, with no tunnelling or recrossing. The continuum is that of pure water at 25 °C at every temperature, which is a rough stand-in for a hot or concentrated bath, and its own entropy is counted in the energy. Bringing molecules together costs a gas's entropy here, so a barrier from the separate reactants probably grows too fast with temperature, by roughly 15 kJ/mol in 100 K, and these rates give no reliable activation energy."}, "known_errors": "These calculations missed their check against measurements, in every method. On 31 measured rates of molecules in water, ωB97M-V's barriers are 13 kJ/mol (17%) off on average, which is over a hundredfold in rate. It orders 49 of 53 clearly different pairs of molecules' rates rightly, but its differences are about as far off as the measured ones are large. Against 19 etch rates of Si, Ge and their compounds, each taken as one site's barrier, it's 27 kJ/mol (30%) off, and orders only 16 of 21 clear pairs rightly, so it doesn't predict selectivities. Its 22 activation energies are 30 kJ/mol (51%) too low on average. No molecule tested an oxidation, fluoride's attack on Si, or any bond of Si or Ge but Si–O, and nothing tested HfO₂, ZrO₂, a low-k film or any III–V compound but AlN. For bonds of Ge, ωB97M-V rightly makes SiGe slower than Si in TMAH, but with a barrier 40 kJ/mol (46%) too high. That of Ge in H₂O₂ is 57 (83%) too high, which wrongly makes it slower than Si there, though it really etches far faster. Water's own path also runs in such a bath, so a barrier above water's doesn't mean that this etchant slows the step. In our own tests, three new searches in place of the one, with an earlier and less thorough way of following them up, moved 102 barriers by 4 kJ/mol (6%) on average, 13 of them by over 10, and by at most 26. Converging and vibrating the structures again in a triple-zeta basis on every atom moved 21 smaller cases' barriers by 1.2 kJ/mol (1.4%) on average, and by at most 4. The forces leave out the grid's response. Adding it, on a finer grid, moved 34 structures' free energies by 0.3 kJ/mol on average (0.4% of a typical barrier), and by at most 3.", "separate_reactants": {"about": "The zero of every level is the cluster alone at 1 mol/L, and the etchant together with its waters at 1 mol/L, each in the continuum.", "cluster": {"centre": "Ge2", "centre's_charge": 0.59, "centre's_neighbours": [{"atoms": "Ge2–Ge4", "group": "GeH₃, which leaves", "length_ang": 2.443, "bond_order": 0.96, "charge": 0.25}, {"atoms": "Ge2–O1", "group": "OH", "length_ang": 1.845, "bond_order": 0.73, "charge": -0.89, "hydrogen_bonds_accepted": 0, "angle_from_the_leaving_atom": 108}, {"atoms": "Ge2–Ge3", "group": "GeH₃", "length_ang": 2.444, "bond_order": 0.96, "charge": 0.25, "angle_from_the_leaving_atom": 114}, {"atoms": "Ge2–H6", "group": "H", "length_ang": 1.544, "bond_order": 0.95, "charge": -0.09, "angle_from_the_leaving_atom": 112}], "highest_filled_eV": -9.004, "lowest_empty_eV": 1.026}, "etchant_with_its_waters": {"molecules": "OH⁻ + 3 H₂O", "highest_filled_eV": -9.85}}, "mechanism": "associative: the centre takes a new group, and the bond breaks afterwards", "lowest_path_found": [{"point": "the reactants' complex", "molecules": "Ge₃H₇O⁻ + 4 H₂O", "free_energy_at_25_C_kJ_per_mol": {"ωB97M-V": 16.5, "PBE0-D3(BJ)": 11.8, "r²SCAN-D4": 8.1, "LC-ωPBE-D3(BJ)": 17.6, "ωB97M-V in C-PCM": 12.2}, "energy_without_thermal_terms_by_ωB97M-V_kJ_per_mol": -50.3, "centre": "Ge2", "centre's_charge": 0.58, "centre's_neighbours": [{"atoms": "Ge2–Ge4", "group": "GeH₃, which leaves", "length_ang": 2.448, "bond_order": 0.95, "charge": 0.22}, {"atoms": "Ge2–O1", "group": "O", "length_ang": 1.785, "bond_order": 0.87, "charge": -0.96, "hydrogen_bonds_accepted": 3, "angle_from_the_leaving_atom": 109}, {"atoms": "Ge2–Ge3", "group": "GeH₃", "length_ang": 2.448, "bond_order": 0.94, "charge": 0.22, "angle_from_the_leaving_atom": 111}, {"atoms": "Ge2–H10", "group": "H", "length_ang": 1.557, "bond_order": 0.91, "charge": -0.12, "angle_from_the_leaving_atom": 109}]}, {"point": "saddle 1", "what": "Between the two ends of its descents, Ge2–O5 forms and H20 moves from O5 to O7.", "unstable_mode_per_cm": "872i", "that_mode_mostly_changes": ["O7–H20", "O5–H20"], "free_energy_at_25_C_kJ_per_mol": {"ωB97M-V": 39.7, "PBE0-D3(BJ)": 43.3, "r²SCAN-D4": 34.9, "LC-ωPBE-D3(BJ)": 44.3, "ωB97M-V in C-PCM": 32.5}, "energy_without_thermal_terms_by_ωB97M-V_kJ_per_mol": -19.3, "centre": "Ge2", "centre's_charge": 0.56, "centre's_neighbours": [{"atoms": "Ge2–Ge4", "group": "GeH₃, which leaves", "length_ang": 2.436, "bond_order": 0.96, "charge": 0.24}, {"atoms": "Ge2–O1", "group": "OH", "length_ang": 1.921, "bond_order": 0.58, "charge": -0.9, "hydrogen_bonds_accepted": 1, "angle_from_the_leaving_atom": 101}, {"atoms": "Ge2–Ge3", "group": "GeH₃", "length_ang": 2.433, "bond_order": 0.96, "charge": 0.26, "angle_from_the_leaving_atom": 116}, {"atoms": "Ge2–O5", "group": "OH₂", "length_ang": 2.474, "bond_order": 0.19, "charge": -0.89, "hydrogen_bonds_accepted": 0, "angle_from_the_leaving_atom": 83}, {"atoms": "Ge2–H10", "group": "H", "length_ang": 1.535, "bond_order": 0.94, "charge": -0.09, "angle_from_the_leaving_atom": 120}], "other_changing_bonds": [{"atoms": "O5–H20", "length_ang": 1.2, "bond_order": 0.45}, {"atoms": "O7–H20", "length_ang": 1.228, "bond_order": 0.42}]}, {"point": "intermediate 1", "what": "an adduct", "molecules": "Ge₃H₉O₂⁻ + 3 H₂O", "free_energy_at_25_C_kJ_per_mol": {"ωB97M-V": 33.1, "PBE0-D3(BJ)": 38.9, "r²SCAN-D4": 31.7, "LC-ωPBE-D3(BJ)": 41.1, "ωB97M-V in C-PCM": 21.8}, "energy_without_thermal_terms_by_ωB97M-V_kJ_per_mol": -36.2, "centre": "Ge2", "centre's_charge": 0.59, "centre's_neighbours": [{"atoms": "Ge2–Ge4", "group": "GeH₃, which leaves", "length_ang": 2.443, "bond_order": 0.95, "charge": 0.22}, {"atoms": "Ge2–O1", "group": "OH", "length_ang": 2.067, "bond_order": 0.42, "charge": -0.93, "hydrogen_bonds_accepted": 1, "angle_from_the_leaving_atom": 92}, {"atoms": "Ge2–Ge3", "group": "GeH₃", "length_ang": 2.438, "bond_order": 0.95, "charge": 0.24, "angle_from_the_leaving_atom": 118}, {"atoms": "Ge2–O5", "group": "OH", "length_ang": 2.064, "bond_order": 0.42, "charge": -0.93, "hydrogen_bonds_accepted": 1, "angle_from_the_leaving_atom": 92}, {"atoms": "Ge2–H10", "group": "H", "length_ang": 1.541, "bond_order": 0.92, "charge": -0.11, "angle_from_the_leaving_atom": 122}]}, {"point": "saddle 2", "what": "Between the two ends of its descents, Ge2–Ge4 breaks.", "unstable_mode_per_cm": "55i", "that_mode_mostly_changes": ["Ge2–Ge4"], "free_energy_at_25_C_kJ_per_mol": {"ωB97M-V": 68.6, "PBE0-D3(BJ)": 74.3, "r²SCAN-D4": 67.8, "LC-ωPBE-D3(BJ)": 89.6, "ωB97M-V in C-PCM": 53.7}, "energy_without_thermal_terms_by_ωB97M-V_kJ_per_mol": -1.5, "centre": "Ge2", "centre's_charge": 0.94, "centre's_neighbours": [{"atoms": "Ge2–Ge4", "group": "GeH₃, which leaves", "length_ang": 3.112, "bond_order": 0.3, "charge": -0.31}, {"atoms": "Ge2–O1", "group": "OH", "length_ang": 1.846, "bond_order": 0.68, "charge": -0.85, "hydrogen_bonds_accepted": 1, "angle_from_the_leaving_atom": 83}, {"atoms": "Ge2–Ge3", "group": "GeH₃", "length_ang": 2.431, "bond_order": 0.94, "charge": 0.24, "angle_from_the_leaving_atom": 82}, {"atoms": "Ge2–O8", "group": "OH", "length_ang": 1.877, "bond_order": 0.63, "charge": -0.88, "hydrogen_bonds_accepted": 1, "angle_from_the_leaving_atom": 174}, {"atoms": "Ge2–H10", "group": "H", "length_ang": 1.537, "bond_order": 0.9, "charge": -0.1, "angle_from_the_leaving_atom": 79}]}, {"point": "intermediate 2", "what": "an intermediate with the bond broken and a new group on the centre", "molecules": "Ge₂H₆O₂ + GeH₃⁻ + 3 H₂O", "free_energy_at_25_C_kJ_per_mol": {"ωB97M-V": 53.4, "PBE0-D3(BJ)": 61.1, "r²SCAN-D4": 54.1, "LC-ωPBE-D3(BJ)": 75.9, "ωB97M-V in C-PCM": 43.3}, "energy_without_thermal_terms_by_ωB97M-V_kJ_per_mol": -19.0, "centre": "Ge2", "centre's_charge": 1.02, "centre's_neighbours": [{"atoms": "Ge2–Ge4", "group": "GeH₃, which leaves", "length_ang": 4.226, "bond_order": 0, "charge": -0.39}, {"atoms": "Ge2–O1", "group": "OH", "length_ang": 1.822, "bond_order": 0.75, "charge": -0.86, "hydrogen_bonds_accepted": 1, "angle_from_the_leaving_atom": 50}, {"atoms": "Ge2–Ge3", "group": "GeH₃", "length_ang": 2.432, "bond_order": 0.95, "charge": 0.26, "angle_from_the_leaving_atom": 69}, {"atoms": "Ge2–O8", "group": "OH", "length_ang": 1.824, "bond_order": 0.74, "charge": -0.87, "hydrogen_bonds_accepted": 1, "angle_from_the_leaving_atom": 96}, {"atoms": "Ge2–H10", "group": "H", "length_ang": 1.539, "bond_order": 0.92, "charge": -0.1, "angle_from_the_leaving_atom": 149}]}, {"point": "saddle 3", "what": "Between the two ends of its descents, H17 moves from O5 to Ge4.", "unstable_mode_per_cm": "1321i", "that_mode_mostly_changes": ["O5–H17", "Ge4–H17"], "free_energy_at_25_C_kJ_per_mol": {"ωB97M-V": 78.8, "PBE0-D3(BJ)": 76.5, "r²SCAN-D4": 62.8, "LC-ωPBE-D3(BJ)": 88.2, "ωB97M-V in C-PCM": 70.1}, "energy_without_thermal_terms_by_ωB97M-V_kJ_per_mol": 29.2, "centre": "Ge2", "centre's_charge": 1.01, "centre's_neighbours": [{"atoms": "Ge2–Ge4", "group": "GeH₄, which leaves", "length_ang": 4.181, "bond_order": 0, "charge": -0.05}, {"atoms": "Ge2–O1", "group": "OH", "length_ang": 1.827, "bond_order": 0.73, "charge": -0.92, "hydrogen_bonds_accepted": 0, "angle_from_the_leaving_atom": 101}, {"atoms": "Ge2–Ge3", "group": "GeH₃", "length_ang": 2.439, "bond_order": 0.93, "charge": 0.22, "angle_from_the_leaving_atom": 145}, {"atoms": "Ge2–O5", "group": "O", "length_ang": 1.787, "bond_order": 0.83, "charge": -0.91, "hydrogen_bonds_accepted": 3, "angle_from_the_leaving_atom": 42}, {"atoms": "Ge2–H10", "group": "H", "length_ang": 1.544, "bond_order": 0.91, "charge": -0.12, "angle_from_the_leaving_atom": 71}], "other_changing_bonds": [{"atoms": "Ge4–H17", "length_ang": 1.779, "bond_order": 0.62}, {"atoms": "O5–H17", "length_ang": 1.318, "bond_order": 0.33}]}, {"point": "the products' complex", "molecules": "Ge₂H₅O₂⁻ + GeH₄ + 3 H₂O", "free_energy_at_25_C_kJ_per_mol": {"ωB97M-V": 14.1, "PBE0-D3(BJ)": 25.5, "r²SCAN-D4": 12.6, "LC-ωPBE-D3(BJ)": 18.6, "ωB97M-V in C-PCM": 18.2}, "energy_without_thermal_terms_by_ωB97M-V_kJ_per_mol": -43.4, "centre": "Ge2", "centre's_charge": 1.02, "centre's_neighbours": [{"atoms": "Ge2–Ge4", "group": "GeH₄, which leaves", "length_ang": 4.482, "bond_order": 0, "charge": 0.38}, {"atoms": "Ge2–O1", "group": "OH", "length_ang": 1.858, "bond_order": 0.66, "charge": -0.86, "hydrogen_bonds_accepted": 1}, {"atoms": "Ge2–Ge3", "group": "GeH₃", "length_ang": 2.446, "bond_order": 0.92, "charge": 0.2}, {"atoms": "Ge2–O6", "group": "O", "length_ang": 1.75, "bond_order": 0.96, "charge": -1.02, "hydrogen_bonds_accepted": 2}, {"atoms": "Ge2–H10", "group": "H", "length_ang": 1.55, "bond_order": 0.89, "charge": -0.14}]}], "barrier": {"at_25_C_kJ_per_mol": {"ωB97M-V": 78.8, "PBE0-D3(BJ)": 76.5, "r²SCAN-D4": 67.8, "LC-ωPBE-D3(BJ)": 89.6, "ωB97M-V in C-PCM": 70.1}, "range_over_the_methods_kJ_per_mol": 21.8, "that_range_as_percent_of_ωB97M-V's_barrier": 28, "by_ωB97M-V_it_runs": "from the separate reactants to saddle 3", "its_parts_by_ωB97M-V_kJ_per_mol": {"energy_in_a_vacuum": -47.0, "the_continuum": 76.3, "zero_point_energy": -2.9, "thermal_enthalpy": -0.7, "minus_T_times_entropy": 53.2}, "the_same_rise_by_the_structures'_B3LYP-D4_kJ_per_mol": 84.9}, "rates": [{"celsius": 25, "barrier_by_ωB97M-V_kJ_per_mol": 78.8, "log10_of_the_rate_per_second_with_1_mol_per_L_of_etchant": {"ωB97M-V": -1.0, "PBE0-D3(BJ)": -0.6, "r²SCAN-D4": 0.9, "LC-ωPBE-D3(BJ)": -2.9, "ωB97M-V in C-PCM": 0.5}, "log10_of_the_dilute_rate_constant_from_the_separate_reactants_by_ωB97M-V_L_per_mol_s": -1.0}, {"celsius": 80, "barrier_by_ωB97M-V_kJ_per_mol": 88.7, "log10_of_the_rate_per_second_with_1_mol_per_L_of_etchant": {"ωB97M-V": -0.3, "PBE0-D3(BJ)": 0.1, "r²SCAN-D4": 1.3, "LC-ωPBE-D3(BJ)": -2.0, "ωB97M-V in C-PCM": 1.0}}], "another_path": {"mechanism": "direct: no adduct of the new group was found to lie on the path", "points": ["the reactants' complex", {"point": "saddle 4", "what": "Between the two ends of its descents, Ge2–O8 forms and Ge2–Ge4 breaks.", "unstable_mode_per_cm": "65i", "that_mode_mostly_changes": ["Ge2–Ge4"], "free_energy_at_25_C_kJ_per_mol": {"ωB97M-V": 68.8, "PBE0-D3(BJ)": 76.7, "r²SCAN-D4": 72.6, "LC-ωPBE-D3(BJ)": 89.1, "ωB97M-V in C-PCM": 61.3}, "energy_without_thermal_terms_by_ωB97M-V_kJ_per_mol": 5.8, "centre": "Ge2", "centre's_charge": 0.94, "centre's_neighbours": [{"atoms": "Ge2–Ge4", "group": "GeH₃, which leaves", "length_ang": 3.215, "bond_order": 0.24, "charge": -0.34}, {"atoms": "Ge2–O1", "group": "OH", "length_ang": 1.815, "bond_order": 0.76, "charge": -0.9, "hydrogen_bonds_accepted": 0, "angle_from_the_leaving_atom": 82}, {"atoms": "Ge2–Ge3", "group": "GeH₃", "length_ang": 2.426, "bond_order": 0.95, "charge": 0.25, "angle_from_the_leaving_atom": 81}, {"atoms": "Ge2–O8", "group": "OH", "length_ang": 1.912, "bond_order": 0.57, "charge": -0.83, "hydrogen_bonds_accepted": 2, "angle_from_the_leaving_atom": 178}, {"atoms": "Ge2–H10", "group": "H", "length_ang": 1.533, "bond_order": 0.92, "charge": -0.09, "angle_from_the_leaving_atom": 81}], "other_imaginary_modes_counted_as_real_per_cm": ["43i"]}, "intermediate 2", "saddle 3", "the products' complex"], "barrier_at_25_C_kJ_per_mol": {"ωB97M-V": 78.8, "PBE0-D3(BJ)": 76.7, "r²SCAN-D4": 72.6, "LC-ωPBE-D3(BJ)": 89.1, "ωB97M-V in C-PCM": 70.1}}, "net_reaction": {"about": "That bond's reaction with the neutral reagent, between separate molecules in the continuum with no explicit water, each at 1 mol/L but for water, which is pure. Against eight measured equilibria, ωB97M-V's net reactions are 28 kJ/mol (109%) too favourable for the four in which HF replaces a borate's OH, and 6 (47%) off on average for the rest.", "smiles": "O + [OH][GeH]([GeH3])[GeH3] >> [GeH4] + [OH][GeH]([OH])[GeH3]", "free_energy_at_25_C_kJ_per_mol": {"ωB97M-V": -18.9, "PBE0-D3(BJ)": -6.4, "r²SCAN-D4": -17.4, "LC-ωPBE-D3(BJ)": -14.8, "CCSD(T)": -12.7, "ωB97M-V in C-PCM": -18.7}, "energy_without_thermal_terms_by_ωB97M-V_kJ_per_mol": -0.6}, "starts_in_the_search": 8795, "series": ["Ge(GeH₃)–GeH₃, with H or OH on the centre, in which what changes is the number of OH groups on the centre", "GeH(GeH₃)(OH)–GeH₃ with each etchant"], "structures_ang": {"the separate cluster": ["O 2.057 -0.289 0.924", "Ge 0.764 0.193 -0.300", "Ge -0.419 -1.825 -1.007", "Ge -0.672 1.883 0.724", "H 1.656 -0.690 1.712", "H 1.636 0.779 -1.431", "H -1.472 -1.474 -2.078", "H 0.562 -2.861 -1.594", "H -1.140 -2.458 0.201", "H -1.389 1.284 1.951", "H 0.155 3.101 1.184", "H -1.737 2.357 -0.285"], "the reactants' complex": ["O 0.133 0.285 1.103", "Ge 1.426 -0.037 -0.085", "Ge 1.464 1.779 -1.725", "Ge 1.010 -2.189 -1.175", "O 0.533 2.409 2.574", "O -3.083 -1.345 0.118", "O -1.023 -1.888 1.946", "O -1.972 1.218 -0.136", "H 0.224 3.147 2.030", "H 2.796 -0.089 0.653", "H 0.136 1.822 -2.517", "H 1.637 3.156 -1.042", "H 2.611 1.617 -2.750", "H 0.935 -3.345 -0.148", "H 2.120 -2.540 -2.192", "H -0.333 -2.163 -1.938", "H 0.386 1.588 1.997", "H -2.408 -1.657 0.763", "H -2.787 -0.426 -0.071", "H -0.463 -2.621 1.650", "H -0.533 -1.048 1.639", "H -1.673 1.449 -1.028", "H -1.136 0.878 0.335"], "saddle 1": ["O 1.488 1.374 -1.513", "Ge -0.099 0.476 -0.912", "Ge -1.594 0.633 -2.826", "Ge 0.798 -1.736 -0.422", "O -2.122 -0.422 0.194", "O 1.013 0.648 2.858", "O -1.339 -0.492 2.491", "O 2.930 1.195 0.864", "H 1.912 0.886 -2.236", "H -0.342 1.468 0.234", "H -2.746 1.626 -2.559", "H -2.217 -0.745 -3.134", "H -0.842 1.108 -4.091", "H -0.170 -2.825 -0.935", "H 2.154 -1.932 -1.138", "H 1.019 -1.972 1.085", "H -2.317 -1.329 -0.083", "H 0.111 0.214 2.713", "H 1.446 0.103 3.532", "H -1.759 -0.473 1.336", "H -2.013 -0.065 3.039", "H 2.472 1.276 -0.005", "H 2.218 0.983 1.508"], "intermediate 1": ["O -1.341 -1.115 1.376", "Ge 0.287 0.040 0.840", "Ge 1.414 -0.337 2.969", "Ge 0.842 -1.456 -1.011", "O 1.681 1.436 0.233", "O -1.993 1.319 -2.322", "O 0.704 2.106 -2.116", "O -2.853 -0.859 -0.759", "H -1.078 -2.037 1.516", "H -0.734 1.184 0.700", "H 1.114 -1.746 3.536", "H 0.966 0.686 4.041", "H 2.950 -0.208 2.834", "H 2.340 -1.353 -1.386", "H 0.562 -2.931 -0.633", "H 0.032 -1.158 -2.292", "H 2.558 1.032 0.148", "H -1.044 1.532 -2.175", "H -2.205 0.563 -1.731", "H 1.123 1.883 -1.223", "H 0.733 3.072 -2.176", "H -3.750 -0.662 -0.451", "H -2.308 -0.992 0.082"], "saddle 2": ["O 0.464 -1.290 -0.047", "Ge 0.779 0.488 -0.432", "Ge -1.021 1.648 -1.584", "Ge 1.345 -0.600 -3.291", "O -1.046 -1.858 2.155", "O -2.176 0.663 1.976", "O 1.241 -0.665 3.345", "O 0.586 1.046 1.350", "H 0.461 -1.786 -0.881", "H 2.271 0.830 -0.573", "H -0.466 2.352 -2.836", "H -2.070 0.606 -2.017", "H -1.708 2.699 -0.680", "H 0.369 -0.849 -4.528", "H 2.238 0.516 -3.998", "H 2.324 -1.823 -3.597", "H -0.351 -1.579 2.788", "H -0.580 -1.752 1.289", "H -2.663 0.723 1.141", "H 1.192 -0.158 4.169", "H 1.081 0.002 2.622", "H -1.901 -0.285 2.044", "H -0.367 1.073 1.584"], "intermediate 2": ["O -1.313 0.727 -0.817", "Ge -0.182 1.773 0.156", "Ge 1.921 2.174 -0.997", "Ge 0.669 -1.312 -2.603", "O -2.111 0.219 2.975", "O -2.199 -1.413 0.753", "O 0.586 -1.870 1.100", "O 0.254 0.829 1.655", "H -0.790 0.148 -1.442", "H -1.073 2.948 0.598", "H 2.789 0.908 -0.910", "H 1.644 2.527 -2.467", "H 2.649 3.347 -0.312", "H 0.301 -2.612 -3.464", "H 1.952 -0.933 -3.482", "H 1.527 -2.139 -1.519", "H -2.001 -0.305 3.783", "H -2.256 -0.444 2.254", "H -2.023 -0.648 0.156", "H 0.916 -1.938 0.184", "H 0.577 -0.900 1.287", "H -1.297 -1.781 0.883", "H -0.538 0.694 2.230"], "saddle 3": ["O 0.103 2.018 -1.426", "Ge 0.791 1.149 0.026", "Ge 2.803 -0.061 -0.637", "Ge -2.514 1.146 2.586", "O -0.434 -0.014 0.608", "O -0.127 -0.040 -3.336", "O 0.622 -2.270 1.636", "O -1.440 -1.437 -1.388", "H 0.017 1.382 -2.174", "H 0.959 2.291 1.052", "H 3.334 -0.909 0.538", "H 2.470 -1.005 -1.810", "H 3.915 0.908 -1.087", "H -1.971 2.030 3.768", "H -3.403 0.120 3.378", "H -3.620 2.097 1.999", "H -1.317 0.491 1.445", "H 0.776 -0.391 -3.371", "H -0.593 -0.622 -2.681", "H 0.245 -1.423 1.267", "H 1.575 -2.195 1.477", "H -1.075 -0.920 -0.605", "H -1.115 -2.341 -1.265"], "the products' complex": ["O 2.015 0.349 -0.384", "Ge 0.641 1.055 -1.417", "Ge 0.082 3.232 -0.452", "Ge -0.303 -1.086 2.406", "O 2.288 -2.357 -0.986", "O -0.724 -0.041 -1.425", "O -0.487 -2.603 -1.190", "O -2.821 0.720 -0.075", "H 1.800 0.404 0.561", "H 1.355 1.103 -2.792", "H -1.128 3.859 -1.175", "H -0.272 3.080 1.041", "H 1.271 4.210 -0.568", "H -0.049 0.387 2.043", "H 0.894 -1.942 1.960", "H -0.482 -1.213 3.931", "H 2.278 -1.399 -0.758", "H -0.838 -2.803 -0.309", "H -1.578 -1.579 1.702", "H 1.329 -2.567 -1.063", "H -0.578 -1.589 -1.279", "H -1.992 0.428 -0.583", "H -2.701 0.354 0.813"], "saddle 4": ["O -1.613 -1.264 -0.308", "Ge -0.943 0.415 -0.464", "Ge 1.460 0.691 -0.650", "Ge -0.536 -0.539 -3.507", "O 0.320 -2.684 1.107", "O 0.509 -0.578 2.850", "O 0.233 3.282 1.900", "O -1.132 0.969 1.356", "H -0.961 -1.841 0.156", "H -2.011 1.288 -1.133", "H 2.087 -0.645 -1.084", "H 1.750 1.767 -1.713", "H 2.093 1.127 0.694", "H 0.057 -2.021 -3.624", "H -1.939 -0.896 -4.195", "H 0.146 -0.005 -4.856", "H -0.024 -3.452 1.588", "H 0.440 -1.982 1.794", "H -0.109 0.023 2.355", "H -0.282 2.459 1.707", "H 1.134 3.062 1.621", "H 1.378 -0.157 2.762", "H -2.059 0.981 1.644"]}, "run_times": ["search by a learned potential (OrbMol-v2) plus a model of solvation, 3 runs (11 to 23 atoms): 18 to 1,359 s each on 16 vCPUs (AMD EPYC).", "convergence of saddles, with the descents to their ends, by B3LYP-D4 in C-PCM water, in PySCF, 4 runs (23 atoms): 462 to 776 s each on 8 vCPUs (AMD EPYC, Intel Xeon).", "relaxation of the lowest candidates by B3LYP-D4 in C-PCM water, in PySCF, 4 runs (23 atoms): 150 to 421 s each on 8 vCPUs (AMD EPYC, Intel Xeon).", "vibrations by B3LYP-D4 in C-PCM water, in PySCF, 9 runs (12 to 23 atoms): 214 to 683 s each on 16 vCPUs (AMD EPYC).", "relaxation of the lowest candidates by B3LYP-D4 in C-PCM water, in PySCF, 5 runs (3 to 12 atoms): 17 to 159 s each on 4 vCPUs (AMD EPYC).", "vibrations by B3LYP-D4 in C-PCM water, in PySCF, 4 runs (3 to 11 atoms): 7 to 172 s each on 4 vCPUs (AMD EPYC).", "search by a learned potential (OrbMol-v2) plus a model of solvation, 3 runs (3 to 10 atoms): 10 to 240 s each on 4 vCPUs (AMD EPYC).", "def2-TZVPD single points in PySCF, in four functionals in SMD water, and in ωB97M-V also in C-PCM and a vacuum, 13 runs (3 to 23 atoms): 18 to 671 s each on 4 vCPUs (AMD EPYC)."]}